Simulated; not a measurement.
{"formula": "MgTi3Pt4", "space_group": "Pmma", "property": "relaxed structure and formation energy", "method": {"name": "r²SCAN", "program": "our DFT code", "known_error": "On alloys and other crystals with few anions or none in our tests, it missed measured formation enthalpies by 0.05 eV per atom and volumes by 1.5% on average. Its competing phases and elements may have used any of our builds. Put on one zero, their energies agreed within 0.13 meV per atom in nine of ten, but about one magnetic run in fifty ended in another state."}, "notes": ["A learned potential took the relaxation's first steps, and DFT finished it. No distortion of lower symmetry was looked for, except any that an order of spins or orbitals brings, so the crystal may be unstable against one.", "The values with spin–orbit coupling rest on a further run, with no atom moved and the spins started along c. All the others leave it out. In our tests on six compounds, our DFT code and VASP differed by 0.01 eV per atom on average in the coupling's effect on the formation energy.", "The hull is built from a list of measured and predicted phases of these elements, in the same method. Most of those were relaxed by a learned potential and then loosely by DFT, which in a few left the potential's cell as it was.", "In our tests the cohesive energies of 22 transition metals missed by 0.4 eV per atom on average, and a compound carries its elements' errors in proportion.", "The states at the Fermi level are averaged over about 0.1 eV.", "A label such as Ti1 counts that element's sites, in the structure's order.", "The formation energy is relative to hcp Mg, ω-Ti (lower in r²SCAN than its usual form) and fcc Pt.", "Our list of phases has no other structure of this formula, so none was compared.", "r²SCAN can give a metal moments that are too large, or that the real one lacks, and can choose the wrong order."], "values": {"formation_energy_eV_per_atom": -0.944, "energy_above_hull_meV_per_atom": 44, "cohesive_energy_eV_per_atom": 5.75, "band_gap_eV": 0.0, "states_at_fermi_level_per_eV_per_atom": 0.55, "unenhanced_sommerfeld_coefficient_mJ_per_K2_per_mol_of_atoms": 1.31, "density_g_per_cm3": 12.71, "volume_Å3_per_atom": 15.48, "magnetic_order": "antiferromagnetic", "kind_of_order_is_decided_in_this_method": true, "net_moment_μB_per_formula_unit": 0.0, "formation_energy_with_spin_orbit_eV_per_atom": -0.93, "band_gap_with_spin_orbit_eV": 0.0, "states_at_fermi_level_with_spin_orbit_per_eV_per_atom": 0.56, "dimensions_of_bonding": 3, "is_polar": false, "nearest_neighbours_Å": {"Ti–Pt": 2.74, "Mg–Pt": 2.75}, "neighbours": {"Mg": "8 Pt (4 at 2.75 and 4 at 2.78 Å) and 4 Ti (2 at 2.84 and 2 at 2.97 Å) [cuboctahedron]", "Ti1": "8 Pt (4 at 2.74 and 4 at 2.77 Å), 2 Mg at 2.84 Å and 2 Ti at 2.95 Å [cuboctahedron]", "Ti2": "8 Pt (6 at 2.74 and 2 at 2.82 Å), 2 Ti at 2.84 Å and 2 Mg at 2.97 Å [anticuboctahedron]", "Ti3": "8 Pt (4 at 2.74, 2 at 2.75 and 2 at 2.79 Å) and 4 Ti (2 at 2.84 and 2 at 2.95 Å) [anticuboctahedron]", "Pt1": "6 Ti (4 at 2.74 and 2 at 2.77 Å), 2 Mg at 2.78 Å and 4 Pt (1 at 2.83, 1 at 2.85 and 2 at 2.93 Å) [cuboctahedron]", "Pt2": "6 Ti at 2.74 to 2.82 Å, 2 Mg at 2.75 Å and 4 Pt (1 at 2.82, 1 at 2.85 and 2 at 2.93 Å) [anticuboctahedron]"}, "lowest_mixture_of_other_formulas": [{"formula": "MgTiPt2", "space_group": "P4/mmm", "share_of_atoms": 0.5, "formation_energy_eV_per_atom": -0.97, "structure_is_from": "Alexandria"}, {"formula": "TiPt", "space_group": "P2_1/m", "share_of_atoms": 0.5, "formation_energy_eV_per_atom": -1.005, "structure_is_by_analogy": true}], "energy_above_that_mixture_meV_per_atom": 44}, "structure": {"cell": {"a": 9.146, "b": 5.672, "c": 4.774}, "sites": [["Mg", "2a", 0, 0, 0], ["Ti", "2b", 0, 0.5, 0], ["Ti", "2e", 0.25, 0, 0.3958], ["Ti", "2f", 0.25, 0.5, 0.3897], ["Pt", "4h", 0, 0.2509, 0.5], ["Pt", "4k", 0.25, 0.2515, 0.8851]], "relaxed_in": "r²SCAN", "before_relaxation": {"source": "a calculated one from the Alexandria database", "space_group": "Pmma", "cell": {"a": 9.228, "b": 5.671, "c": 4.809}, "sites": [["Mg", "2a", 0, 0, 0], ["Ti", "2b", 0, 0.5, 0], ["Ti", "2e", 0.25, 0, 0.3949], ["Ti", "2f", 0.25, 0.5, 0.392], ["Pt", "4h", 0, 0.2517, 0.5], ["Pt", "4k", 0.25, 0.252, 0.887]]}}, "run_times": {"relaxation_and_ground_state": ["The learned potential PET-MAD, first guess at the structure, which DFT may not use (16 atoms): 9 s on 4 vCPUs (AMD EPYC).", "Our DFT code, r²SCAN single point, 2 runs (16 atoms): 24 s (120 k-points, light settings) and 29 s (36 k-points, spin-polarised) on 4 vCPUs (Intel Xeon).", "Our DFT code, r²SCAN single point, 36 runs (spin-polarised): from 11 s (16 atoms, 120 k-points, light settings) to 2.1 min (32 atoms, 72 k-points, light settings) on 16 vCPUs (Intel Xeon), summing to 34 min.", "Our DFT code, r²SCAN relaxation, 3 runs (spin-polarised): from 36 s (16 atoms, 150 k-points, 5 steps) to 1.8 min (32 atoms, 96 k-points, 5 steps) on 16 vCPUs (Intel Xeon), summing to 3.3 min.", "Our DFT code, r²SCAN single point, 2 runs (16 atoms, 120 k-points, spin-polarised, light settings): 46 s to 4.8 min each on 16 vCPUs (Intel Xeon).", "Our DFT code, r²SCAN single point with band energies (32 atoms, 192 k-points, bands at 95 k-points, spin-polarised): 2.4 min on 16 vCPUs (Intel Xeon).", "Our DFT code, r²SCAN single point with density of states (32 atoms, 48 k-points, 384-point k-mesh for the density of states, spin-polarised): 1.8 min on 16 vCPUs (Intel Xeon).", "Our DFT code, r²SCAN+SOC single point with density of states (32 atoms, 48 k-points, 384-point k-mesh for the density of states): 5.0 min on 16 vCPUs (Intel Xeon).", "Together these used 14 vCPU-hours."]}}